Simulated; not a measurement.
{"formula": "LiSr2AgO4", "space_group": "P4/mmm", "property": "spin–orbit splittings at the band edges", "method": {"name": "r²SCAN with spin–orbit coupling", "program": "dft", "known_error": "In our tests on 11 semiconductors with no atom heavier than tellurium, r²SCAN's split-off energies were typically 5% under the measured ones (in Carrier and Wei, arXiv:cond-mat/0403409), while its gaps are usually too narrow, and its spin splittings have had only one test against measurement (Sakano et al., arXiv:1205.3005)."}, "notes": ["The bands, and so the gap, were made self-consistent with spin–orbit coupling, with no atom moved.", "The crystal has an inversion, which with time reversal keeps every level twofold, so no band's spins are split.", "The remaining notes are on the crystal's structure and ground state.", "In our tests on oxides and fluorides of Cu or Ag that is beyond divalent, the gap in r²SCAN was typically 45 to 65% narrower than HSE06's, which may itself be too wide."], "values": {"r²SCAN_gap_without_the_coupling_eV": 1.07, "r²SCAN_gap_with_the_coupling_eV": 1.08, "valence_top_at": "Z", "conduction_bottom_at": "M", "valence_spin_splitting_meV": 0, "valence_spin_splitting_coefficient_α_eV_Å": 0, "conduction_spin_splitting_meV": 0, "conduction_spin_splitting_coefficient_α_eV_Å": 0}, "structure": {"cell": {"a": 5.711, "c": 3.395}, "sites": [["Li", "1a", 0, 0, 0], ["Ag", "1c", 0.5, 0.5, 0], ["Sr", "2e", 0, 0.5, 0.5], ["O", "4j", 0.2514, 0.2514, 0]], "relaxed_in": "r²SCAN", "starting_structure": "a calculated one, made by putting other elements into a structure from the Materials Project or the Crystallography Open Database and relaxing it with the learned potential PET-OMat"}, "ground_state": {"method": "r²SCAN", "program": "dft", "energy_above_hull_meV_per_atom": 0, "magnetic_order": "none"}, "notes_on_the_results": {"notes": ["Without the coupling, neither edge is a threefold level that lies clear of the other bands, so no split-off energy is given."]}, "run_times": {"this_property": ["r²SCAN+SOC single point with band energies (8 atoms, 80 k-points, with a search for the band edges over many further k-points): 13 s on 16 vCPUs (Intel Xeon)."]}}